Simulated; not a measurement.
{"formula": "EuOsIrSi2", "space_group": "I-4m2", "property": "optical response and colour of a metal", "method": {"name": "r²SCAN", "program": "dft", "known_error": "In our tests on 21 metals, its reflectance near 633 nm missed the measured one by 4 percentage points in the median, but by 19 to 28 in copper, TiN and AuAl₂, and in an earlier test by 38 in VN."}, "notes": ["The spectrum is that of independent particles, without local fields or spin–orbit coupling. The free electrons' damping isn't calculated, but taken as 0.1 eV. The transitions between bands are smeared by 0.1 eV, and their lifetimes, which would smooth peaks and dips, are left out.", "A reflectance is a flat surface's at normal incidence, and the colour is that of its mirror reflection in daylight. They and ε are means over polarisations. The film is free-standing and has that mean ε, and the sunlight is AM1.5G. The sphere is far smaller than the wavelength, and a value for a range is a mean over photon energy.", "These are the figures of the magnetic order that is given, and can change much with that order. The plasma energy and colour can be far off if the moments are false. r²SCAN misplaces the f levels of Eu, so the transitions from or to them are unreliable.", "The lowest plasmon is taken as the first energy at which ε₁ rises through zero with an ε₂ under 2, or under 5 if that zero is sharp. The strongest peak of energy loss can lie far higher. Over 8 eV ε₁ often grazes zero, so the plasmon can be many eV wide, and another zero could have counted. Its energy hasn't been tested against measurement.", "The remaining notes are on the crystal's structure and ground state.", "r²SCAN puts Eu's filled 4f levels too high, which narrows the gap of a compound of divalent Eu or closes it, and its volume can be 5% too small. It also binds trivalent Eu too weakly, by about 0.6 eV for each Eu atom beyond its usual error, in our test against measurement.", "r²SCAN can choose the wrong magnetic order in a metal."], "values": {"unscreened_plasma_energy_of_free_electrons_eV": 3.74, "least_unscreened_plasma_energy_over_polarisations_eV": 3.33, "polarisation_of_plasmon_and_onset": "along c", "lowest_plasmon_eV": 17.08, "interband_onset_eV": null, "reflectance_percent": {"450 nm": 40, "550 nm": 42, "633 nm": 41, "650 nm": 41}, "permittivity_at_633_nm": {"ε1": 5.7, "ε2": 13}, "interband_ε2": {"0.5 eV": 44, "0.75 eV": 36, "1 eV": 20, "1.25 eV": 15, "1.5 eV": 12, "2 eV": 13, "3 eV": 11, "5 eV": 7.7}, "colour_CIELAB": {"L*": 70, "a*": 0, "b*": 2, "C*": 2}, "sunlight_absorbed_by_an_opaque_piece_percent": 51, "daylight_through_a_10_nm_film_percent": 34, "width_of_hyperbolic_range_eV": 0.0, "absorption_of_a_small_sphere_in_water_um2_per_um3": {"400 to 700 nm": 16, "700 to 1350 nm": 8.6}, "mean_interband_ε2_from_800_to_2500_nm": 24}, "structure": {"cell": {"a": 4.158, "c": 9.99}, "sites": [["Eu", "2a", 0, 0, 0], ["Os", "2c", 0, 0.5, 0.25], ["Ir", "2d", 0, 0.5, 0.75], ["Si", "4e", 0, 0, 0.3677]], "relaxed_in": "r²SCAN", "starting_structure": "a guess, made by putting other elements into another crystal's structure, and relaxing or resizing it with learned potentials"}, "ground_state": {"method": "r²SCAN", "program": "dft", "energy_above_hull_meV_per_atom": 0, "magnetic_order": "ferromagnetic"}, "notes_on_the_results": {"notes": ["The free electrons' plasma energy is 3.74 eV (3.3 across c and 4.4 along c). The plasmon is given for light polarised along c, where the crystal conducts best. That polarisation's ε₁ first rises through zero at 1.82 eV, but with an ε₂ of 8.9 that is too damped to count as a plasmon. The lowest zero that is sharp, or has little loss, is the plasmon at 17.08 eV.", "For light polarised along c, the ε₂ of the transitions between bands is already over 1 at 0.3 eV, the lowest energy that is looked at, so no onset is given. A clear window, in which it stays under 1 just above the plasmon, is looked for only where the plasmon lies under 5 eV.", "At 633 nm, depending on the polarisation, it reflects 43% across c and 37% along c, a contrast of 7 points by the unrounded values.", "The absorption of a small sphere of it in water has no strong, clear peak between 0.5 and 5 eV, but rises to 40 μm² per μm³ by 5 eV. The sphere's plasmon needs ε₁ near −3.5 and a small ε₂.", "From 6.84 eV to 7.76 eV, ε₁ is negative for one polarisation and positive for another, and that is the widest of several such stretches. But to count as hyperbolic it has to be larger in size than ε₂ in both, and no such range is 0.05 eV wide. Within that stretch it comes nearest at 7.55 eV, where ε is 0.88 + 6.6i across c and −0.86 + 6.5i along c."]}, "run_times": {"this_property": ["r²SCAN single point with independent-particle optics (5 atoms, 1,152 k-points, 288-point k-mesh for the optics, 83 bands, k·p interpolation between the k-points, spin-polarised): 2.4 min on 4 vCPUs (Intel Xeon)."]}}